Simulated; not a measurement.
{"formula": "La3Ir2O", "space_group": "C2/c", "property": "relaxed structure and formation energy", "method": {"name": "r²SCAN", "program": "our DFT code", "known_error": "On alloys and other crystals with few anions or none in our tests, it missed measured formation enthalpies by 0.05 eV per atom and volumes by 1.5% on average. Its competing phases and elements may have used one too. Put on one zero, their energies agreed within 0.13 meV per atom in nine of ten, but about one magnetic run in fifty ended in another state."}, "notes": ["A learned potential took the relaxation's first steps, and DFT finished it. No distortion of lower symmetry was looked for, except any that an order of spins or orbitals brings, so the crystal may be unstable against one.", "The values with spin–orbit coupling rest on a further run, with no atom moved. All the others leave it out. In our tests on six compounds, our DFT code and VASP differed by 0.01 eV per atom on average in the coupling's effect on the formation energy.", "The hull is built from a list of measured and predicted phases of these elements, in the same method. Most of those were relaxed by a learned potential and then loosely by DFT, which in a few left the potential's cell as it was.", "In our tests the cohesive energies of 22 transition metals missed by 0.4 eV per atom on average, and a compound carries its elements' errors in proportion.", "The states at the Fermi level are averaged over about 0.1 eV.", "A label such as La1 counts that element's sites, in the structure's order.", "The formation energy is relative to double hcp La, fcc Ir and O₂ molecules.", "Our list of phases has no other structure of this formula, so none was compared."], "structure": {"cell": {"a": 11.905, "b": 6.365, "c": 7.71, "beta": 102.29}, "sites": [["La", "4e", 0, 0.0783, 0.25], ["La", "8f", 0.1552, 0.4085, 0.6495], ["Ir", "8f", 0.18, 0.0986, 0.0313], ["O", "4e", 0, 0.4447, 0.25]], "relaxed_in": "r²SCAN", "before_relaxation": {"source": "a calculated one from the Alexandria database", "space_group": "C2/c", "cell": {"a": 12.034, "b": 6.34, "c": 7.744, "beta": 101.56}, "sites": [["La", "4e", 0, 0.0826, 0.25], ["La", "8f", 0.156, 0.4065, 0.6529], ["Ir", "8f", 0.1787, 0.0965, 0.0294], ["O", "4e", 0, 0.4492, 0.25]]}}, "values": {"formation_energy_eV_per_atom": -1.481, "energy_above_hull_meV_per_atom": 104, "cohesive_energy_eV_per_atom": 6.29, "band_gap_eV": 0.0, "states_at_fermi_level_per_eV_per_atom": 0.43, "unenhanced_sommerfeld_coefficient_mJ_per_K2_per_mol_of_atoms": 1.01, "density_g_per_cm3": 9.51, "volume_Å3_per_atom": 23.78, "magnetic_order": "none", "formation_energy_with_spin_orbit_eV_per_atom": -1.454, "band_gap_with_spin_orbit_eV": 0.0, "states_at_fermi_level_with_spin_orbit_per_eV_per_atom": 0.43, "dimensions_of_bonding": 3, "is_polar": false, "nearest_neighbours_Å": {"La–O": 2.33, "Ir–Ir": 2.66}, "neighbours": {"La1": "1 O at 2.33 Å, 4 Ir (2 at 2.93 and 2 at 3.00 Å) and 10 La at 3.77 to 4.01 Å", "La2": "2 O at 2.34 and 3.25 Å, 5 Ir (2 at 2.80 to 2.90 and 3 at 3.30 to 3.50 Å) and 10 La at 3.77 to 4.09 Å", "Ir": "1 Ir at 2.66 Å and 7 La at 2.80 to 3.50 Å", "O": "5 La (1 at 2.33, 2 at 2.34 and 2 at 3.25 Å) [OLa₃ trigonal plane]"}, "lowest_mixture_of_other_formulas": [{"formula": "La4Ir3", "space_group": "I-43d", "share_of_atoms": 0.389, "formation_energy_eV_per_atom": -0.76, "structure_is_by_analogy": true}, {"formula": "LaIr", "space_group": "P6_3/mmc", "share_of_atoms": 0.333, "formation_energy_eV_per_atom": -0.8, "structure_is_from": "Alexandria"}, {"formula": "La2O3", "space_group": "P-3m1", "share_of_atoms": 0.278, "formation_energy_eV_per_atom": -3.683, "structure_is_from": "the Materials Project"}], "energy_above_that_mixture_meV_per_atom": 104}, "notes_on_the_results": {"notes": ["No lower state came from starting with parallel spins."]}, "run_times": {"relaxation_and_ground_state": ["The learned potential PET-MAD, first guess at the structure, which DFT may not use (12 atoms): 13 s on 4 vCPUs (Intel Xeon).", "Our DFT code, r²SCAN single point (12 atoms, 36 k-points, spin-polarised): 3 s on one H100 GPU.", "Our DFT code, r²SCAN single point, 3 runs (12 atoms): from 5 s (120 k-points, light settings) to 17 s (384 k-points) on 16 vCPUs, summing to 32 s.", "Our DFT code, r²SCAN single point (12 atoms, 120 k-points, spin-polarised, light settings): 23 s on 4 vCPUs (Intel Xeon 6975P-C).", "Our DFT code, r²SCAN relaxation (12 atoms, 144 k-points, 8 steps): 4 s on one H100 GPU.", "Our DFT code, r²SCAN single point with band energies (12 atoms, 180 k-points, bands at 252 k-points): 33 s on 16 vCPUs (Intel Xeon).", "Our DFT code, r²SCAN single point with density of states (12 atoms, 75 k-points, 600-point k-mesh for the density of states): 41 s on 4 vCPUs (Intel Xeon 6975P-C).", "Our DFT code, r²SCAN+SOC single point with density of states (12 atoms, 75 k-points, 600-point k-mesh for the density of states): 51 s on 16 vCPUs (AMD EPYC).", "Together these used 36 vCPU-minutes and 8 s of an H100."]}}